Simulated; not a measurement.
{"formula": "FeV2O6", "space_group": "C2/m", "property": "refractive index and optical absorption", "method": {"name": "r²SCAN+U by independent particles, moved to HSE06's gap, without excitons, local fields, phonons or spin–orbit coupling", "program": "dft", "known_error": "We have no test on magnets, and in our tests on 54 other crystals with direct gaps over 1.2 eV, it missed the refractive index measured below the gap by 3% on average."}, "notes": ["In a magnet one shift for all transitions is crude, and those within an ion's own shell, which colour many such crystals, are missing.", "The onsets share the error of HSE06's gap. In our tests on 44 magnetic insulators of 3d metals, HSE06 missed the measured gap, mostly an edge of absorption, by 0.7 eV on average, and was usually too wide.", "The remaining notes are on the crystal's structure and ground state.", "In our tests on oxides, the gap in r²SCAN with a U missed measured ones by 0.5 eV on average, and was about as often too wide as too narrow.", "r²SCAN+U can choose the wrong magnetic order, or give one to a crystal that really has none."], "caution": "Some of these results are doubtful; see the notes after them.", "structure": {"cell": {"a": 9.302, "b": 3.493, "c": 6.699, "beta": 110.43}, "sites": [["Fe", "2a", 0, 0, 0], ["V", "4i", 0.1973, 0, 0.6592], ["O", "4i", 0.0398, 0, 0.7256], ["O", "4i", 0.3049, 0, 0.4327], ["O", "4i", 0.3466, 0, 0.886]], "relaxed_in": "r²SCAN+U (U = 2.5 eV on Fe and 1 eV on V)", "starting_structure": "a calculated one from the Alexandria database"}, "values": {"refractive_index_at_long_wavelengths": 2.42, "electronic_permittivity": 5.84, "refractive_index_at_589_nm": 2.64, "refractive_index_at_589_nm_by_polarisation": {"along c": 2.5, "along b": 2.57, "perpendicular to the bc plane": 2.84}, "birefringence_at_long_wavelengths": 0.244, "birefringence_at_589_nm": 0.34, "abbe_number": null, "onset_of_direct_absorption_at_1_per_μm_eV": 2.17, "onset_above_band_gap_eV": 0.19, "onset_of_direct_absorption_at_10_per_μm_eV": 3.44, "direct_absorption_at_589_nm_per_μm": 0.73, "efficiency_of_an_ideal_solar_cell_0.5_μm_thick_by_direct_absorption_percent": 16.8}, "ground_state": {"method": "r²SCAN+U", "program": "dft", "energy_above_hull_meV_per_atom": 13, "magnetic_order": "antiferromagnetic", "kind_of_order_is_decided_in_this_method": false}, "notes_on_the_results": {"notes": ["Every transition is moved up by 0.58 eV, which makes the least direct gap 2.01 eV, as in HSE06. That is also its band gap, to within 0.02 eV.", "The transition across r²SCAN+U's least direct gap is forbidden or nearly so: its Kane energy 2|p|²/m is under 0.01 eV. No transition at that point up to 3.0 eV higher has a mean Kane energy of 1 eV.", "Some polarisation reaches 1 per μm at 2.08 eV, and at 2.92 eV all of them do, a spread of 0.84 eV. The first polarisation lies along b and the last along b, 0° apart. In between, the strongest absorption falls back to 1.1 per μm, at 2.79 eV.", "Up to 9 eV, the mean ε₂, smoothed by 0.1 eV, has peaks of 0.58 at 2.5 eV, 8.2 at 4.7 eV, 6.5 at 6.6 eV and 6.2 at 7.6 eV.", "Light of 589 nm lies above the direct gap, so the index there is the real part of a complex one, which we haven't tested and which can change fast with the wavelength. The mean index rises by 0.1075 from 656 to 486 nm, for an Abbe number of 15.2, which doesn't count, since the crystal absorbs at or near those wavelengths.", "Sunlight (AM1.5G) offers 14.9 mA/cm² above the band gap of 1.99 eV, of which a film 500 nm thick on a mirror, with no reflection at its front, absorbs 10.9. With only the radiative loss of a perfect absorber with that gap, a film's efficiency would be 16.8%.", "The remaining notes are on the crystal's structure and ground state.", "The magnetic order is undecided, since the lowest states are too close to rank with confidence."]}, "run_times": {"this_property": ["HSE06 single point with band energies (18 atoms, 54 k-points, bands at 9 k-points, spin-polarised): 42 s on 16 vCPUs (AMD EPYC).", "r²SCAN+U single point with independent-particle optics (18 atoms, 242 k-points, 156 bands, k·p interpolation between the k-points, spin-polarised): 86 s on 16 vCPUs (Intel Xeon).", "r²SCAN+U single point with independent-particle optics (18 atoms, 242 k-points, 1 k-point for the optics, 53 empty bands, spin-polarised): 53 s on 16 vCPUs (AMD EPYC).", "Together these used 48 vCPU-minutes."]}}